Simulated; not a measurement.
{"material": "amorphous Si₈₁Mg₁₉ oxynitride with 9% N", "nominal_atomic_percent": {"Mg": 6.95, "N": 5.71, "O": 57.69, "Si": 29.65}, "how_its_cells_were_made": "The learned potential PET-MAD-S 1.6 cooled 6 melts of about 101 atoms (starting temperature 3900 to 4300 K) at 85 to 95 K/ps, with its pressure corrected to DFT's, to 45% of their starting temperature, and then to 300 K in a few ps. VASP, in r²SCAN+rVV10 without spin, then relaxed each glass's atoms and volume at 0 K. Springs kept the hot anions from pairing. So fast a quench leaves more disorder than a real glass has, and the composition may really crystallise or unmix.", "cell": "Number 2 of 6. One cell's values scatter about the glass's.", "atoms_in_the_cell": {"Mg": 7, "N": 6, "O": 58, "Si": 30}, "structure": {"method": "A learned potential's quench, last relaxed in r²SCAN+rVV10 by our DFT code.", "cubic_cell_side_angstrom": 10.853, "positions_angstrom": {"Mg": [[8.29, 8.08, 0.68], [0.06, 1.48, 2.89], [0.26, 9.99, 0.0], [5.18, 2.5, 9.69], [4.38, 3.63, 7.03], [3.89, 3.9, 4.01], [6.93, 10.46, 2.86]], "N": [[5.17, 4.91, 5.37], [9.76, 0.83, 5.73], [1.4, 1.13, 4.51], [8.29, 10.24, 7.46], [1.54, 1.12, 10.64], [7.77, 5.94, 4.61]], "O": [[4.27, 1.57, 0.53], [4.47, 8.2, 1.78], [1.17, 7.57, 7.23], [1.41, 3.89, 10.19], [3.48, 5.13, 0.29], [9.23, 10.54, 10.02], [8.68, 2.4, 7.81], [6.88, 8.3, 8.78], [8.18, 3.63, 1.56], [8.23, 4.25, 9.91], [0.11, 9.67, 4.23], [6.62, 10.7, 9.63], [8.98, 1.65, 3.04], [3.59, 6.78, 6.66], [0.12, 9.39, 8.76], [9.12, 7.23, 2.4], [7.53, 4.02, 6.3], [4.93, 10.7, 2.24], [0.3, 10.51, 1.86], [0.94, 3.0, 1.8], [7.63, 10.12, 4.59], [2.84, 9.46, 8.11], [6.81, 7.96, 2.97], [0.9, 7.9, 2.55], [0.36, 4.09, 4.09], [9.1, 7.87, 4.95], [3.52, 0.45, 6.23], [5.41, 10.08, 7.46], [7.13, 1.38, 6.0], [4.64, 7.35, 4.28], [7.32, 6.55, 0.18], [1.76, 5.1, 6.29], [7.67, 1.76, 10.75], [7.71, 10.0, 1.1], [10.62, 0.96, 8.19], [0.22, 5.54, 1.77], [4.67, 3.36, 2.13], [3.86, 0.75, 9.03], [0.12, 3.14, 6.61], [2.58, 4.86, 2.99], [10.32, 7.97, 0.38], [10.17, 5.57, 5.95], [3.93, 1.64, 3.63], [0.99, 10.12, 6.5], [6.04, 7.27, 6.53], [6.48, 1.57, 2.34], [8.42, 6.76, 7.35], [3.24, 2.92, 5.63], [2.6, 9.72, 2.93], [2.34, 5.89, 8.82], [6.39, 5.71, 8.7], [10.1, 2.55, 10.78], [6.96, 3.47, 3.85], [3.23, 9.99, 0.33], [5.33, 5.8, 2.2], [5.94, 2.68, 7.92], [5.85, 4.27, 10.85], [3.75, 3.68, 8.91]], "Si": [[7.79, 0.14, 10.7], [10.03, 1.93, 7.03], [6.79, 9.84, 8.26], [5.29, 7.29, 2.81], [7.27, 2.61, 7.04], [4.81, 1.62, 2.2], [2.19, 6.31, 7.26], [1.32, 9.1, 7.65], [10.64, 7.11, 1.7], [7.74, 2.59, 2.75], [9.72, 10.48, 8.44], [6.91, 6.98, 7.85], [0.86, 2.6, 0.14], [1.1, 4.46, 2.65], [2.96, 1.46, 5.01], [4.85, 6.54, 5.69], [0.41, 4.43, 5.68], [2.77, 4.63, 9.75], [6.81, 4.6, 4.97], [0.98, 9.49, 2.89], [3.89, 10.64, 7.66], [0.38, 0.05, 5.25], [4.75, 4.67, 1.18], [8.61, 3.09, 0.1], [3.12, 0.66, 10.54], [8.18, 0.12, 5.8], [3.77, 9.64, 1.83], [8.9, 6.5, 5.83], [8.16, 7.32, 3.71], [6.99, 5.29, 10.17]]}}, "density": {"method": "The volume that VASP's r²SCAN+rVV10 gave after the learned potential's quench.", "known_error": "It was 4% from the measured density (root mean square) in 45 oxide glasses and dense films.", "g_per_cm3": 2.63}, "thermal_conductivity": {"method": "Calculated by the harmonic theory of Allen and Feldman, in r²SCAN+rVV10 without spin, by our plane-wave PAW DFT code. That relaxed the cell's atoms again at its volume, to 0.003 eV/Å, and found its force constants by perturbation theory, at 500 eV and Γ. They were interpolated to 4×4×4 wavevectors, with the long-ranged forces of the Born charges. A mode's diffusivity sums its couplings to the others by the heat flux, and we gave that sum's delta function a Gaussian's standard deviation of 1.5 meV, which is four spacings of the lower half of the modes. The modes have Bose–Einstein statistics, and the structure is frozen at every temperature. Anharmonicity, the long free paths of sound waves, any electrons' heat and a film's interfaces are left out.", "known_error": "It usually reads low, and it failed its check on films. For about 55 bulk oxide glasses at room temperature, it gave a median 0.8 of the measured value, and 0.65 to 1.1 for eight in ten. About a quarter of those were measured as diffusivities, which we multiplied by our own heat capacities. For 19 oxide and nitride films the median was 0.8 too, but that range was 0.5 to 1.6, and it predicted the changes between one laboratory's films no better than assuming none. In–Zn and In–Ga–Zn oxides read 0.45 to 0.75, and no oxide of Hf or Zr could be checked. Other temperatures are nearly unchecked, and the cold values can be much lower still, as Si₃N₄'s was at 100 K.", "at_300_k_w_per_m_k": 1.04, "along_x_y_and_z_at_300_k_w_per_m_k": [1.08, 0.996, 1.04], "by_temperature_w_per_m_k": {"100 K": 0.479, "150 K": 0.696, "200 K": 0.848, "250 K": 0.958, "300 K": 1.04, "400 K": 1.15, "500 K": 1.22, "600 K": 1.26}}, "dielectric_response": {"method": "Perturbation theory in r²SCAN+rVV10 by our DFT code, on a shifted 2×2×2 mesh, with the ions' part from the harmonic modes at Γ. One soft mode can dominate that part in a cell.", "known_error": "These weren't themselves checked against measurements. In 356 oxide cells both constants were a median 2% above those of a method in VASP, whose static constant erred by about 25% against measured oxides. That one was 1.6 to 1.8 times too high for five of nine films with much La or Zr, and only 0.4 to 0.6 of the four highest measured constants, those of Nb₂O₅, SrTa₂O₆, LaLuO₃ and a bismuth borate.", "electronic_dielectric_constant": 2.53, "static_dielectric_constant": 5.63, "mean_born_charges_e": {"Mg": 2.07, "N": -2.0, "O": -1.7, "Si": 3.21}}, "run_times": ["r²SCAN+rVV10 relaxation, perturbation theory with a field and Allen–Feldman sums in our DFT code (101 atoms): 395 s on 16 vCPUs (AMD EPYC)."]}